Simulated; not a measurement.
{"formula": "Rb3KBe2F8", "space_group": "P-3m1", "property": "effective masses", "method": {"name": "r²SCAN without spin–orbit coupling or phonons, as the bare bands' conductivity masses, averaged over each edge's carriers at 300 K", "program": "The DFT code and BoltzTraP2 26.3.1", "known_error": "We have no test on bands as narrow as its holes', whose masses depend strongly on the functional, and whose real carriers often hop as small polarons, while in our tests the electrons' masses of 12 semiconductors were 8% off HSE06's."}, "notes": ["A carrier's mass is the harmonic mean over directions.", "The distance to the next band is the least at one k-point, among the states within 0.1 eV of the edge.", "A density-of-states mass gives the effective density of states at 300 K, and can lie under the conductivity mass where a band isn't parabolic.", "The remaining notes are on the crystal's structure and ground state.", "The gap of a halide in r²SCAN is typically 25 to 35% too narrow, by our tests."], "structure": {"cell": {"a": 5.919, "c": 7.658}, "sites": [["Rb", "1a", 0, 0, 0], ["Rb", "2d", "1/3", "2/3", 0.3248], ["K", "1b", 0, 0, 0.5], ["Be", "2d", "1/3", "2/3", 0.7821], ["F", "2d", "1/3", "2/3", 0.9798], ["F", "6i", 0.1915, 0.8085, 0.7057]], "relaxed_in": "r²SCAN", "starting_structure": "a calculated one, made by putting other elements into a structure from the Materials Project or the Crystallography Open Database and relaxing it with the learned potential PET-OMat"}, "values": {"electron_mass_mₑ": 0.54, "electron_masses_by_direction_mₑ": {"in the ab plane": 0.53, "along c": 0.55}, "electron_density_of_states_mass_mₑ": 0.53, "effective_density_of_conduction_states_at_300_K_per_cm3": 9.8e+18, "conduction_bottom_at": "Γ", "distance_to_the_next_conduction_band_eV": 2.23, "hole_mass_mₑ": 39, "hole_masses_by_direction_mₑ": {"in the ab plane": 48, "along c": 28}, "hole_density_of_states_mass_mₑ": 25, "effective_density_of_valence_states_at_300_K_per_cm3": 3.1e+21, "valence_top_at": "K", "distance_to_the_next_valence_band_eV": 0.0}, "ground_state": {"method": "r²SCAN", "program": "dft", "energy_above_hull_meV_per_atom": 29, "magnetic_order": "none"}, "run_times": {"this_property": ["r²SCAN single point with band energies, 2 runs (14 atoms, 48 k-points): 12 s (bands at 38 k-points) and 17 s (bands at 58 k-points) on 4 vCPUs (Intel Xeon).", "r²SCAN single point with band energies, 3 runs (14 atoms, 48 k-points): from 6 s (bands at 106 k-points) to 17 s (bands at 320 k-points) on 16 vCPUs, summing to 29 s.", "BoltzTraP2, band interpolation and Boltzmann transport (14 atoms, 7 bands, 170 irreducible k-points): 4 s on 4 vCPUs (AMD EPYC).", "Together these used 9.9 vCPU-minutes."]}}